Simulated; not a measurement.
{"formula": "VOF", "space_group": "Ama2", "property": "effective masses", "method": {"name": "r²SCAN+U without spin–orbit coupling or phonons, as the bare bands' conductivity masses, averaged over each edge's carriers at 300 K", "program": "The DFT code and BoltzTraP2 26.3.1"}, "notes": ["A carrier's mass is the harmonic mean over directions.", "The distance to the next band is the least at one k-point, among the states within 0.1 eV of the edge.", "A density-of-states mass is that of one band with both spins which would hold as many carriers.", "The moments are held in their order, which a real crystal may have lost at 300 K. Another order, even of nearly the same energy, can halve or double a heavy mass.", "These masses can depend strongly on the U, and with the same U two codes differed by a quarter in one of our tests. Real carriers in such a crystal may hop as small polarons, which are left out.", "Coordinates of k are in the reciprocal axes of the conventional cell.", "The remaining notes are on the crystal's structure and ground state.", "In our tests on oxides, the gap in r²SCAN with a U missed measured ones by 0.5 eV on average, and was about as often too wide as too narrow.", "r²SCAN+U can choose the wrong magnetic order, or give one to a crystal that really has none."], "caution": "Some of these results are doubtful; see the notes after them.", "structure": {"cell": {"a": 12.301, "b": 6.564, "c": 6.537}, "sites": [["V", "4a", 0, 0, 0], ["V", "4b", 0.25, 0.0073, 0.0604], ["V", "8c", 0.1244, 0.4687, 0.0302], ["O", "4a", 0, 0, 0.7125], ["O", "4b", 0.25, 0.4923, 0.8461], ["O", "8c", 0.1243, 0.1829, 0.0295], ["F", "4a", 0, 0, 0.3208], ["F", "4b", 0.25, 0.4757, 0.2415], ["F", "8c", 0.1255, 0.2905, 0.5286]], "relaxed_in": "r²SCAN+U (U = 1 eV on V)", "starting_structure": "a calculated one from the Alexandria database"}, "values": {"electron_mass_mₑ": 4.3, "electron_masses_by_direction_mₑ": {"along c": 3.3, "along b": 4.0, "along a": 7.5}, "electron_density_of_states_mass_mₑ": 6.3, "effective_density_of_conduction_states_at_300_K_per_cm3": 4e+20, "conduction_bottom_at": "near k = (0.5, 0.15, 0.2)", "distance_to_the_next_conduction_band_of_its_spin_eV": 0.0, "distance_to_the_conduction_bottom_of_the_other_spin_eV": 1.41, "hole_mass_mₑ": 3.0, "hole_masses_by_direction_mₑ": {"along a": 1.9, "along c": 3.3, "along b": 6.2}, "hole_density_of_states_mass_mₑ": 2.2, "effective_density_of_valence_states_at_300_K_per_cm3": 8.2e+19, "valence_top_at": "Γ", "distance_to_the_next_valence_band_of_its_spin_eV": 0.08, "distance_to_the_valence_top_of_the_other_spin_eV": 2.42}, "ground_state": {"method": "r²SCAN+U", "program": "dft", "energy_above_hull_meV_per_atom": 8, "magnetic_order": "ferromagnetic"}, "notes_on_the_results": {"notes": ["HSE06 puts the conduction bottom at Γ, so the electrons' masses may differ from these.", "The gap of these bands, 0.71 eV, is well under HSE06's, 2.15, but HSE06 can overstate the gaps of such compounds, so either may be the nearer.", "The remaining notes are on the crystal's structure and ground state.", "The crystal lies 8 meV per atom above another structure of this formula, one from our own calculations in space group Pmn2_1."], "on_the_method": {"known_error": "We have no test on magnets or on bands as narrow as its electrons' and holes', whose masses depend strongly on the functional and the U, and whose real carriers often hop as small polarons."}}, "run_times": {"this_property": ["r²SCAN+U single point with band energies, 7 runs (24 atoms, 144 k-points, spin-polarised): from 22 s (bands at 1 k-point) to 2.0 min (bands at 320 k-points) on 16 vCPUs (AMD EPYC), summing to 8.6 min.", "BoltzTraP2, band interpolation and Boltzmann transport (24 atoms, 8 bands, 612 irreducible k-points): 17 s on 4 vCPUs (AMD EPYC).", "Together these used 2.3 vCPU-hours."]}}